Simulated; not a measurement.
{"formula": "CsNdTe2", "space_group": "R-3m", "property": "refractive index and optical absorption", "method": {"name": "r²SCAN+rVV10 by independent particles, moved to HSE06's gap, without excitons, local fields, phonons or spin–orbit coupling", "program": "our DFT code"}, "notes": ["The 4f electrons of Nd are held in the core, so every transition from or to them is missing, and the real crystal can absorb light below these onsets.", "The onsets share the error of HSE06's gap. In our tests on six semiconductors with 4f electrons in the core, HSE06's gap was narrower than the measured one, mostly an edge of absorption, by 0.35 eV on average and by up to 0.6.", "Coordinates of k are in the reciprocal axes of the conventional cell.", "The remaining notes are on the crystal's structure and ground state.", "Nd is calculated as trivalent, with its 4f electrons held in the core, so their moment and levels are left out. Its PAW file is pslibrary's, regenerated with an added f projector that was set by agreement with VASP.", "The gap in r²SCAN+rVV10 is typically 20 to 30% too narrow, by our tests.", "With spin–orbit coupling a gap in r²SCAN+rVV10 is usually too narrow, so it needn't be nearer the real one than the gap without.", "The ground state's values with spin–orbit coupling are our DFT code's without it, plus the changes that VASP finds in r²SCAN, since our DFT code can't add it with our PAW files that hold 4f electrons in the core."], "caution": "Some of these results are doubtful; see the notes after them.", "structure": {"cell": {"a": 4.624, "c": 26.644}, "sites": [["Cs", "3a", 0, 0, 0], ["Nd", "3b", 0, 0, 0.5], ["Te", "6c", 0, 0, 0.2324]], "relaxed_in": "r²SCAN+rVV10", "starting_structure": "a measured one from the Crystallography Open Database"}, "values": {"refractive_index_at_long_wavelengths": 2.47, "electronic_permittivity": 6.1, "refractive_index_at_589_nm": 2.79, "refractive_index_at_589_nm_by_polarisation": {"across c": 2.87, "along c": 2.62}, "birefringence_at_long_wavelengths": 0.129, "birefringence_at_589_nm": 0.249, "abbe_number": null, "onset_of_direct_absorption_at_1_per_μm_eV": 2.63, "onset_above_band_gap_eV": 0.75, "onset_of_direct_absorption_at_10_per_μm_eV": 2.73, "direct_absorption_at_589_nm_per_μm": 0, "efficiency_of_an_ideal_solar_cell_0.5_μm_thick_by_direct_absorption_percent": 6.7}, "ground_state": {"method": "r²SCAN+rVV10", "program": "our DFT code", "energy_above_hull_meV_per_atom": 0, "magnetic_order_without_4f_moments": "none"}, "notes_on_the_results": {"notes": ["Every transition is moved up by 0.45 eV, which makes the least direct gap 2.62 eV, as in HSE06. The band gap in HSE06 is 1.88 eV, and without phonons nothing is absorbed between the two.", "The transition across r²SCAN+rVV10's least direct gap, at the zone-boundary point k = (0, 0.5, 1), is allowed: its Kane energy 2|p|²/m is 1.82 eV, as a mean over polarisations (2.7 across c and 0.00 along c). Another strong transition lies only 0.09 eV higher, and isn't counted.", "The polarisations' onsets lie close together: their spread, from where one reaches 1 per μm to where all do, is 0.06 eV.", "Up to 10 eV, the mean ε₂, smoothed, has peaks of 9.8 at 3.1 eV and 9.0 at 5.1 eV.", "The mean index rises by 0.4800 from 656 to 486 nm, for an Abbe number of 3.7, which doesn't count, since the crystal absorbs at or near those wavelengths.", "Sunlight (AM1.5G) offers 17.5 mA/cm² above the band gap of 1.88 eV, of which a film 500 nm thick on a mirror, with no reflection at its front, absorbs 4.7 by direct transitions. With only the radiative loss of a perfect absorber with that gap, a film's efficiency would be 6.7%. With so indirect a gap a real film also absorbs with a phonon's help, as silicon does, and could be far more efficient.", "Spin–orbit coupling, which is left out, narrows the least direct gap by an estimated 0.24 eV, and may move the onsets by as much.", "The remaining notes are on the crystal's structure and ground state.", "The ground state's band edges weren't searched for again with spin–orbit coupling, so its gap with that may be too wide."], "on_the_method": {"known_error": "We have no test with 4f electrons held in the core, and in our tests on 54 other crystals with direct gaps over 1.2 eV, it missed the refractive index measured below the gap by 3% on average."}}, "run_times": {"this_property": ["Our DFT code, HSE06 single point with band energies (4 atoms, 50 k-points, bands at 2 k-points): 20 s on 16 vCPUs (AMD EPYC).", "Our DFT code, r²SCAN+rVV10 single point with independent-particle optics, 2 runs (4 atoms, 108 k-points): 17 s (1 k-point for the optics, 15 empty bands) and 2.6 min (33 empty bands) on 4 vCPUs (AMD EPYC).", "Together these used 17 vCPU-minutes."]}}